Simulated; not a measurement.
{"formula": "YScMg", "space_group": "Cmcm", "property": "orbital make-up of the electronic states", "method": {"name": "r²SCAN, with Löwdin's projections of the states", "program": "our DFT code", "known_error": "In our tests on 61 crystals, our DFT code and VASP agreed within 0.05 eV on a centre and 1 point on a share nine times in ten, but another choice of orbitals often changes a share by 10 to 60% of itself, and typically moves a centre by 0.1 eV, or by 0.3 for an early metal's d and 0.7 for a metal's p."}, "notes": ["Our DFT code projects the states on free atoms' orbitals, made orthogonal by Löwdin's method, and our own script averages over energy, so counts and shares are approximate.", "A shell's centre is the mean energy of the middle 80% of its filled states, over all its element's atoms, and its marks are the means around their 10% and 90% points. Its count includes its share of the bonds, so a formally empty shell has one too.", "Energies are from the Fermi level, and states are counted down to −17 eV. A shell may have gaps between its marks, so its centre is a mean and needn't be a level. Weight in a distant band can pull a mark far out, and the centre too.", "Densities of states are of both spins, and are converged to about 5%, except beside narrow peaks and in dips. Those at the Fermi level are averaged over about 0.1 eV, so beside a steep edge they take in its tail.", "The rest of the states lies in shells that aren't named, such as most elements' outer s, or in no orbital, as between the atoms. Most metals' empty p shells aren't projected on, so their neighbours' counts and shares take in part of that weight.", "The d shells of Y and Sc are wide enough to take in part of the neighbours' states, so their weight in the filled states and at the Fermi level can be too high."], "caution": "The crystal's structure or ground state is in some doubt; see the notes after the results.", "structure": {"cell": {"a": 3.535, "b": 16.68, "c": 5.445}, "sites": [["Y", "4c", 0, 0.096, 0.25], ["Sc", "4c", 0, 0.7715, 0.25], ["Mg", "4c", 0, 0.4288, 0.25]], "relaxed_in": "r²SCAN", "starting_structure": "a calculated one from the Alexandria database"}, "values": {"filled_shells": {"Y 4d": {"electrons_per_atom": 2.5, "centre_eV": -1.09, "lower_mark_eV": -2.7, "upper_mark_eV": -0.2}, "Sc 3d": {"electrons_per_atom": 1.8, "centre_eV": -0.87, "lower_mark_eV": -2.1, "upper_mark_eV": -0.2}}, "states_at_the_fermi_level_per_eV_per_atom": 0.81, "mean_states_per_eV_per_atom_in_ranges_from_the_fermi_level": {"−1.5 to 0 eV": 0.96, "−0.3 to 0 eV": 0.81, "0 to 0.3 eV": 0.89, "0 to 1.5 eV": 1.13}, "shares_at_the_fermi_level_percent": {"Y 4d": 43, "Sc 3d": 35, "the rest": 22}, "states_at_the_fermi_level_per_eV_per_atom_of_its_element": {"Y 4d": 1.05, "Sc 3d": 0.84}}, "ground_state": {"method": "r²SCAN", "program": "our DFT code", "energy_above_hull_meV_per_atom": 35, "magnetic_order": "ferromagnetic"}, "notes_on_the_results": {"notes": ["Within 1.5 eV of the Fermi level the density of states, per eV and atom and averaged over about 0.1 eV, is highest (1.98) at the upper end of that range. Within 1.5 eV of the Fermi level it is lowest (0.55) at the lower end of that range.", "The remaining notes are on the crystal's structure and ground state.", "DFT often gives a metal weak moments that the real one lacks, so this one's may not be real."]}, "run_times": {"this_property": ["Our DFT code, r²SCAN single point with density of states (6 atoms, 700 k-points, 4,332-point k-mesh for the density of states, spin-polarised): 63 s on 16 vCPUs (Intel Xeon)."]}}